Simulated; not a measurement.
{"reaction": "GeMe3(NCO) → GeMe3 + NCO", "what": "Loss of NCO from (isocyanato)trimethylgermane as a radical, in the gas", "ligands": {"Me": "methyl", "NCO": "isocyanato"}, "about": "Each species is calculated as one uncharged molecule in vacuum, in its lowest form found, whatever its form in a real solid, liquid or vapour. Molecules are chosen to fill series, and some have never been made.", "series": ["Loss of NCO from MMe3(NCO) as a radical, in the gas", "Loss of X from GeMe3X as a radical, in the gas", "Loss of NCO from Ge(NCO)Z3 as a radical, in the gas"], "method": {"program": "The DFT code, in Gaussian basis sets, with all electrons and scalar relativity (X2C).", "structures": "Shapes, conformers and spins were searched with the learned potential OrbMol-v2. The lowest few of each spin were then relaxed in PBE0-D3(BJ), which also gave the harmonic vibrations. That used x2c-TZVPPall on C and H, and the energies' basis on other atoms.", "energies": "Single points on those structures, each with a search for lower electronic states, in x2c-TZVPPall (quadruple zeta from K on) with added diffuse functions, and with no counterpoise correction. Open shells are unrestricted, and so is a singlet where that lowers it. Each species has the spin that is lowest in ωB97M-V, which is the main method. ωB97M(2) is a double hybrid.", "CCSD(T)": "On restricted Hartree–Fock orbitals, in x2c-TZVPPall, plus MP2's change on going to x2c-QZVPPall with added diffuse functions. Hf to Hg instead have cc-pwCVTZ-PP and cc-pwCVQZ-PP, with core potentials. The valence is correlated, with any shells just under it, and the rest is frozen. It isn't extrapolated to a complete basis.", "thermal_terms": "An ideal gas at 1 bar, of rigid rotors with PBE0-D3(BJ)'s unscaled harmonic vibrations. The entropy of modes under about 100 cm⁻¹ is damped by Grimme's formula. Only one conformer counts, so entropies and free energies of floppy molecules are rough. All the methods share these terms, and the spin–orbit shift.", "charges_and_bond_orders": "Intrinsic charges and spin populations come from the DFT code's own form of intrinsic atomic orbitals, and bond orders are Wiberg–Mayer indices in similar orbitals.", "spin_orbit_coupling": "Only degenerate radicals' first-order lowering is counted, from their PBE0 orbitals, or for a free atom from the DFT code's built-in PBE atom."}, "check_against_measurements": "This reaction counts as unchecked, as the check had too few cases like it. On 36 measured main-group bond enthalpies (nearly all to H, halogens or alkyls, and none of them to Ga or In), ωB97M-V is off by a mean of 10 kJ/mol (3.1%), and passes the marks that were set beforehand.", "check_of_the_search": "Of 139 random reactions that were searched again, with 2.5 times the effort and other random starts, 0 of 263 species and 2 of 32 saddles came out over 4 kJ/mol lower. The largest fall in a barrier was 41 kJ/mol (13%). The reaction enthalpies moved by a mean of 0.1 kJ/mol (0.04%). That leaves out 1 whose repeat hadn't ended.", "products_less_reactants": {"enthalpy_at_298_K_kJ_per_mol": {"ωB97M-V": 438.1, "PBE0-D3(BJ)": 434.9, "r²SCAN-D4": 424.1, "ωB97M(2)": 449.3, "CCSD(T)": 443.9}, "agreement": "The 5 values agree on its sign. They span 25 kJ/mol, or 6% of ωB97M-V's.", "its_parts_kJ_per_mol": {"ωB97M-V electronic energy": 449.5, "spin–orbit shift": -0.5, "PBE0-D3(BJ) zero-point energy": -12.7, "heating to 298 K": 1.8}, "PBE0-D3(BJ)_entropy_at_298_K_J_per_mol_K": 153, "ωB97M-V_Gibbs_energy_at_1_bar_kJ_per_mol": {"298 K": 392, "500 K": 360, "700 K": 327}, "D3(BJ)_dispersion's_part_of_PBE0's_value_kJ_per_mol": 8.3}, "the_broken_bond_in_PBE0-D3(BJ)": {"ligand": "NCO", "distances_Å": {"Ge–N": 1.855}, "bond_order": 0.75, "relaxed_force_constant_N_per_m": 271, "ligand's_intrinsic_charge_e": -0.47, "ligand's_Bader_charge_e": -0.69, "electronic_energy_to_part_the_unrelaxed_fragments_kJ_per_mol": 452, "their_relaxation_afterwards_kJ_per_mol": {"the rest": -4, "the ligand": -3}}, "ceilings_on_the_rate": {"method": "A rough ceiling, as no path was searched: the equilibrium constant, times the rate at which the two products would rejoin if every collision of hard spheres 5 Å across did so, and at most kT/h. A barrier to rejoining, a change of spin or the need to line up makes the real rate lower, perhaps by powers of ten. It's the forward rate alone, in the high-pressure limit, so a small molecule at a reactor's pressure can be far slower, and a surface far faster. The rates aren't checked against measurements, and an error of 10 kJ/mol changes one 8-fold at 300 °C. The methods share their entropies, whose error can be tenfold too, and isn't in the spread.", "200 °C": {"log10_of_the_rate_per_s": {"ωB97M-V": -30.4, "PBE0-D3(BJ)": -30.0, "r²SCAN-D4": -28.8, "ωB97M(2)": -31.6, "CCSD(T)": -31.0}, "spread_across_methods_in_powers_of_ten": 2.8, "in_ωB97M-V": {"set_by": "the products' parting", "ΔH_kJ_per_mol": 437, "log10_of_the_prefactor_of_exp(−ΔH/RT)_per_s": 17.9}}, "300 °C": {"log10_of_the_rate_per_s": {"ωB97M-V": -21.9, "PBE0-D3(BJ)": -21.6, "r²SCAN-D4": -20.6, "ωB97M(2)": -22.9, "CCSD(T)": -22.4}, "spread_across_methods_in_powers_of_ten": 2.3, "in_ωB97M-V": {"set_by": "the products' parting", "ΔH_kJ_per_mol": 436, "log10_of_the_prefactor_of_exp(−ΔH/RT)_per_s": 17.9}}, "400 °C": {"log10_of_the_rate_per_s": {"ωB97M-V": -16.0, "PBE0-D3(BJ)": -15.7, "r²SCAN-D4": -14.9, "ωB97M(2)": -16.8, "CCSD(T)": -16.4}, "spread_across_methods_in_powers_of_ten": 2.0, "in_ωB97M-V": {"set_by": "the products' parting", "ΔH_kJ_per_mol": 436, "log10_of_the_prefactor_of_exp(−ΔH/RT)_per_s": 17.8}}}, "species": [{"species": "GeMe3(NCO)", "name": "(isocyanato)trimethylgermane", "formula": "C4H9GeNO", "spin": "singlet", "starts_relaxed": {"by the learned potential": 24, "by DFT, until clearly higher": 2}, "in_PBE0-D3(BJ)": {"bonds_to_the_centre": [{"ligand": "Me", "count": 3, "distances_Å": {"Ge–C": 1.939}, "bond_order": 0.91, "relaxed_force_constant_N_per_m": 265, "ligand's_intrinsic_charge_e": -0.23}, {"ligand": "NCO", "count": 1, "distances_Å": {"Ge–N": 1.855}, "bond_order": 0.75, "relaxed_force_constant_N_per_m": 271, "ligand's_intrinsic_charge_e": -0.47}], "angles_degrees": {"C–Ge–C": [113], "C–Ge–N": [105, 106, 107]}, "centre's_charge_e": {"intrinsic": 1.17, "Bader": 1.79}, "dipole_moment_D": 3.92, "highest_filled_level_eV": -7.87, "orbital_gap_eV": 7.43, "zero_point_energy_kJ_per_mol": 324.5, "entropy_at_298_K_J_per_mol_K": 433, "strongest_harmonic_infrared_bands_[cm⁻¹,km/mol]": [[465, 60], [624, 50], [772, 46], [848, 160], [2359, 1473]], "atoms_Å": "Ge 0.000 0.000 0.000; C 0.937 -0.339 -1.664; H 1.698 0.424 -1.826; H 0.237 -0.320 -2.501; H 1.418 -1.316 -1.633; C -1.270 -1.397 0.443; H -0.774 -2.367 0.456; H -1.702 -1.210 1.426; H -2.073 -1.423 -0.295; C -0.776 1.770 0.077; H -0.008 2.523 -0.097; H -1.219 1.942 1.058; H -1.552 1.876 -0.683; O 3.016 -1.294 2.313; C 2.152 -0.685 1.810; N 1.281 -0.010 1.342"}}, {"species": "GeMe3", "name": "trimethylgermanium", "formula": "C3H9Ge", "spin": "doublet", "⟨S²⟩_in_ωB97M-V": 0.751, "starts_relaxed": {"by the learned potential": 16, "by DFT, until clearly higher": 1}, "in_PBE0-D3(BJ)": {"bonds_to_the_centre": [{"ligand": "Me", "count": 3, "distances_Å": {"Ge–C": 1.962}, "bond_order": 0.94, "relaxed_force_constant_N_per_m": 238, "ligand's_intrinsic_charge_e": -0.24}], "angles_degrees": {"C–Ge–C": [110]}, "centre's_charge_e": {"intrinsic": 0.71, "Bader": 1.12}, "centre's_intrinsic_spin_population": 0.85, "dipole_moment_D": 0.63, "highest_filled_level_eV": -5.24, "orbital_gap_eV": 3.33, "zero_point_energy_kJ_per_mol": 285.1, "entropy_at_298_K_J_per_mol_K": 354, "strongest_harmonic_infrared_bands_[cm⁻¹,km/mol]": [[592, 64], [840, 120], [3043, 33], [3132, 24], [3158, 20]], "atoms_Å": "Ge 0.000 0.000 0.000; C 1.305 0.403 -1.408; H 0.815 0.469 -2.379; H 1.784 1.363 -1.193; H 2.074 -0.368 -1.454; C -1.364 1.409 0.058; H -0.885 2.368 0.274; H -2.096 1.201 0.838; H -1.881 1.484 -0.898; C 0.912 -0.106 1.733; H 1.391 0.853 1.950; H 1.676 -0.882 1.718; H 0.201 -0.328 2.529"}}, {"species": "NCO", "name": "the neutral radical of the isocyanato ligand", "formula": "CNO", "smiles": "[N]=C=O", "spin": "doublet", "⟨S²⟩_in_ωB97M-V": 0.764}], "run_times": ["search over shapes, conformers and spins, with the learned potential OrbMol-v2, 3 runs (3 to 16 atoms): 10 to 111 s each on 4 vCPUs (AMD EPYC).", "PBE0-D3(BJ) relaxations and vibrations, in the DFT code (16 atoms): 192 s on 8 vCPUs (AMD EPYC).", "single points in four functionals, with PBE0's charges and bond orders, in the DFT code (16 atoms): 73 s on 8 vCPUs (AMD EPYC).", "PBE0-D3(BJ) relaxations and vibrations, in the DFT code, 2 runs (3 to 13 atoms): 67 s each on 4 vCPUs (AMD EPYC, Intel Xeon).", "single points in four functionals, with PBE0's charges and bond orders, in the DFT code, 2 runs (3 to 13 atoms): 20 to 63 s each on 4 vCPUs (AMD EPYC).", "CCSD(T) in a triple-zeta basis, and MP2 in a quadruple-zeta one, in the DFT code, 2 runs (13 to 16 atoms): 96 to 210 s each on 16 vCPUs (AMD EPYC).", "CCSD(T) in a triple-zeta basis, and MP2 in a quadruple-zeta one, in the DFT code (3 atoms): 20 s on 4 vCPUs (AMD EPYC).", "PBE0-D3(BJ) single points of the two unrelaxed fragments, in the DFT code (13 atoms): 11 s on 4 vCPUs (AMD EPYC)."]}